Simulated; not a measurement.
{"material": "amorphous SiO₂/largely crystalline HfO₂ with an oxide layer of 50% Lu and 50% V", "family": "dipole layers between amorphous silica and largely crystalline hafnia", "design": {"dopant": "V", "codopant": "Lu", "share": 50}, "added_cations_1e14_per_cm2": {"Lu": 3.63, "V": 3.63}, "method": "Learned potentials made this structure. NEP89 quenched the two films, and PET-MAD relaxed them, and then, with every mass set to 25 u, melted the middle of the stack at 5000 K, held it at 3200 K for 4.5 ps, cooled it to 1400 K in 9 ps and then to 100 K, and relaxed it. r²SCAN at 500 eV (PAW, Γ point, dipole correction) then relaxed it for up to 12 steps, towards 0.12 eV/Å. Atoms tagged 0 stayed where the potentials put them, and those tagged 2 moved as one body. The undoped stacks' and crystalline oxides' values were calculated beforehand in the DFT code, with the same PAW files. A threshold shift is the vacuum step of a blank, which is the same stack with a layer of HfO₂, less this stack's.", "check_against_measurements": "This method missed its check: for six elements, differences between mean shifts were 0.32 V off, where 0.25 was allowed and predicting no change gives 0.44. That supports a large change's direction, and not its size. The other quantities are unchecked. No measured shift was compared for Lu. No measured shift was compared for V.", "limits": "There is no silicon channel, gate metal or fixed charge, and the layer was put at the interface by hand. The potentials have no explicit long-range electrostatics. PET-MAD's energies favour large dipoles more than r²SCAN's do, so it probably exaggerates differences between layers. The slab's free faces can set its gap. The melt's height is fixed by an assumed volume for each oxide, which the added thickness mostly repeats.", "note": "This is one small glass. Its step scatters from glass to glass by 0.6 to 1.2 V, depending on the layer, so only the mean of many is a prediction. A state's shares are as the DFT code divides it among the atoms, and another division would give other shares.", "zero_of_the_shifts": "The blank only adds HfO₂ to HfO₂, which should shift nothing, yet its vacuum step lies 0.26 ± 0.05 V from that of the stack with no layer, for an unknown cause. So the zero of these shifts is unsure by about that much, and those from the blank were mostly more negative than the measured ones. This layer's mean shift is negative from the blank and positive from the stack with no layer, so the calculation doesn't show which way it moves a threshold.", "threshold_shift_of_all_cells_V": {"mean": -0.132, "standard_error": 0.076, "cells": 128, "mean_from_the_stack_with_no_layer": 0.132}, "r2SCAN": {"vacuum_step_hafnia_less_silica_eV": -0.082, "slab_gap_eV": 1.236, "highest_filled_state_shares": {"O": 0.95, "Si": 0.0, "Hf": 0.05, "Lu": 0.0, "V": 0.0}, "lowest_empty_state_shares": {"O": 0.26, "Si": 0.01, "Hf": 0.0, "Lu": 0.0, "V": 0.73}, "threshold_shift_V": -0.884, "largest_force_left_eV_per_angstrom": 0.407, "dopants": {"Lu": {"effective_coordination_number": 5.35, "oxygen_bond_angstrom": 2.232, "share_of_its_oxygens_on_Si": 0.55, "share_of_its_oxygens_on_Hf": 0.3}, "V": {"effective_coordination_number": 3.88, "oxygen_bond_angstrom": 1.722, "share_of_its_oxygens_on_Si": 0.31, "share_of_its_oxygens_on_Hf": 0.31}}, "Si_O_Si_bridges": 41, "oxygens_on_one_Si": 14, "O_O_bonds": 0}, "HSE06_on_that_structure": {"vacuum_step_hafnia_less_silica_eV": -0.086, "slab_gap_eV": 2.359}, "structure_from_the_learned_potentials": {"cell_angstrom": [10.5, 10.5, 30.0], "elements": "O Si Si Si O O O Si O O O O O O O Si O O Si Si O O Si O O Si O O Si O Si O Si O Si O O O Si O O O O O Si Si O O O Si O O O O Si O O Si O O O O O Si O Si O Si Si Si O O O O Hf O O O Hf Hf O Hf O Hf Hf O O Hf O O O O Hf O O O O Hf Hf O O O Hf O O Hf O O O O Hf O Hf Hf O O Hf Hf Hf O O O O O O O O O Hf O O Hf Hf Hf Hf O O O O Hf O O O O Lu O O O O O O O O O O V O V Lu O V O O O V O Lu Lu", "tags": "000101011001010100111011011100010111100000010000100101010111101011000101121212111112222212121112122222221121222112121211212212111121221211222111111111111111111111111111", "positions_angstrom": [[7.743, 0.365, 5.831], [9.655, 6.299, 8.45], [7.18, 1.645, 6.706], [8.334, 6.159, 10.965], [1.966, 5.513, 6.033], [2.764, 3.905, 10.004], [10.245, 7.582, 7.665], [2.148, 8.757, 10.552], [1.551, 9.608, 11.829], [6.762, 8.245, 5.636], [7.498, 1.3, 8.284], [9.963, 0.064, 10.672], [8.402, 5.485, 7.799], [5.714, 8.94, 12.862], [0.429, 5.288, 8.371], [8.536, 10.4, 11.491], [3.124, 0.401, 7.057], [3.268, 7.054, 7.795], [1.94, 9.6, 13.439], [1.914, 3.676, 11.367], [6.857, 6.672, 11.337], [9.973, 4.476, 6.08], [5.408, 5.961, 11.328], [4.49, 6.628, 12.516], [5.882, 6.712, 7.624], [0.567, 6.322, 11.876], [7.412, 7.16, 14.034], [7.359, 10.148, 10.374], [1.796, 0.036, 7.927], [5.55, 1.588, 6.507], [4.544, 6.226, 8.382], [1.295, 7.336, 10.76], [3.195, 3.532, 8.474], [9.09, 6.949, 9.801], [5.445, 4.226, 15.811], [8.41, 1.278, 12.343], [4.454, 5.39, 15.385], [1.057, 1.199, 8.822], [6.973, 10.341, 8.833], [4.412, 6.795, 5.497], [4.245, 4.676, 8.0], [9.366, 8.758, 5.645], [4.045, 2.17, 8.582], [2.693, 3.932, 12.82], [7.913, 9.271, 6.226], [8.308, 4.665, 6.402], [7.144, 5.593, 5.598], [2.264, 9.379, 8.973], [8.71, 9.288, 18.511], [2.872, 6.86, 6.218], [5.365, 10.351, 8.475], [4.687, 6.331, 9.963], [7.734, 9.245, 7.874], [3.734, 8.646, 11.024], [6.051, 6.814, 6.012], [9.616, 2.528, 10.138], [7.751, 3.126, 6.376], [7.204, 8.666, 13.589], [0.78, 9.483, 14.521], [6.832, 2.357, 10.629], [1.11, 6.466, 13.354], [1.903, 3.441, 7.462], [9.402, 6.325, 12.182], [0.908, 4.65, 6.939], [0.746, 4.802, 11.31], [4.308, 8.295, 12.497], [0.64, 10.018, 6.956], [0.274, 8.526, 6.465], [4.538, 0.976, 7.625], [0.305, 1.404, 10.248], [1.712, 7.989, 5.827], [8.36, 9.16, 12.515], [9.378, 6.108, 16.089], [2.192, 5.904, 22.682], [10.156, 2.593, 20.278], [10.165, 2.409, 22.475], [7.021, 1.226, 16.39], [2.193, 9.405, 22.685], [5.028, 2.227, 20.429], [0.639, 9.842, 16.543], [0.851, 4.212, 20.87], [7.309, 7.824, 18.915], [0.816, 7.703, 20.821], [3.658, 9.403, 24.082], [6.323, 0.66, 22.98], [7.438, 2.412, 22.683], [4.91, 5.91, 22.498], [6.323, 7.658, 22.98], [6.314, 8.149, 16.882], [4.953, 0.657, 24.455], [4.699, 10.421, 16.164], [7.769, 4.16, 24.499], [8.148, 0.784, 18.279], [6.068, 3.984, 20.675], [4.548, 2.789, 15.597], [7.435, 9.41, 22.685], [8.442, 3.703, 12.775], [3.658, 2.403, 24.082], [8.915, 2.409, 24.063], [10.207, 7.659, 24.43], [7.767, 0.662, 24.498], [10.164, 5.908, 22.475], [3.657, 5.904, 24.08], [4.91, 9.409, 22.499], [9.017, 0.806, 20.095], [0.154, 2.57, 16.827], [2.51, 7.653, 24.498], [0.97, 2.316, 18.781], [2.51, 4.154, 24.498], [4.954, 7.655, 24.455], [1.078, 0.654, 22.963], [5.819, 3.89, 17.361], [10.096, 9.34, 20.201], [1.078, 4.154, 22.96], [8.989, 2.799, 18.229], [2.51, 0.653, 24.503], [7.32, 4.096, 19.061], [8.915, 5.908, 24.062], [10.224, 5.965, 20.418], [6.281, 10.239, 18.224], [10.209, 4.155, 24.431], [6.522, 2.13, 18.907], [10.206, 0.658, 24.431], [4.954, 4.157, 24.456], [6.034, 8.031, 20.422], [4.911, 2.41, 22.499], [6.117, 0.599, 20.868], [1.111, 7.607, 16.506], [4.794, 9.628, 20.395], [1.605, 1.062, 16.533], [2.193, 2.402, 22.684], [2.26, 0.677, 19.275], [1.078, 7.655, 22.96], [8.914, 9.408, 24.063], [5.221, 1.793, 17.278], [7.437, 5.909, 22.683], [1.127, 4.539, 16.302], [8.868, 4.281, 20.339], [7.768, 7.658, 24.497], [6.323, 4.159, 22.981], [10.163, 9.408, 22.475], [0.154, 5.894, 18.476], [0.902, 0.608, 20.832], [7.366, 5.946, 18.468], [8.461, 5.39, 14.384], [7.198, 9.772, 14.806], [8.841, 7.539, 20.266], [4.072, 1.952, 11.464], [3.555, 0.798, 20.861], [3.096, 8.335, 13.601], [1.288, 2.147, 11.335], [5.815, 2.156, 13.286], [5.418, 4.413, 11.691], [9.602, 0.621, 16.748], [2.832, 0.382, 13.705], [6.208, 9.74, 16.401], [3.854, 2.051, 18.709], [5.509, 2.658, 11.703], [2.963, 5.886, 14.05], [6.828, 4.114, 14.952], [0.405, 6.073, 16.803], [9.475, 3.048, 15.271], [3.506, 9.601, 18.957], [8.134, 4.633, 10.454], [8.367, 3.056, 11.223], [0.834, 9.733, 18.608], [7.845, 2.03, 14.503], [3.613, 2.16, 13.789]]}, "structure_after_r2SCAN": {"cell_angstrom": [10.5, 10.5, 30.0], "elements": "O Si Si Si O O O Si O O O O O O O Si O O Si Si O O Si O O Si O O Si O Si O Si O Si O O O Si O O O O O Si Si O O O Si O O O O Si O O Si O O O O O Si O Si O Si Si Si O O O O Hf O O O Hf Hf O Hf O Hf Hf O O Hf O O O O Hf O O O O Hf Hf O O O Hf O O Hf O O O O Hf O Hf Hf O O Hf Hf Hf O O O O O O O O O Hf O O Hf Hf Hf Hf O O O O Hf O O O O Lu O O O O O O O O O O V O V Lu O V O O O V O Lu Lu", "tags": "000101011001010100111011011100010111100000010000100101010111101011000101121212111112222212121112122222221121222112121211212212111121221211222111111111111111111111111111", "positions_angstrom": [[7.743, 0.365, 5.831], [9.655, 6.299, 8.45], [7.18, 1.645, 6.706], [8.324, 6.258, 10.906], [1.966, 5.513, 6.033], [2.782, 3.888, 10.011], [10.245, 7.582, 7.665], [2.229, 8.819, 10.534], [1.577, 9.753, 11.699], [6.762, 8.245, 5.636], [7.498, 1.3, 8.284], [9.922, 0.148, 10.645], [8.402, 5.485, 7.799], [5.694, 8.997, 12.977], [0.429, 5.288, 8.371], [8.512, 10.551, 11.476], [3.124, 0.401, 7.057], [3.268, 7.054, 7.795], [2.041, 9.792, 13.278], [1.962, 3.668, 11.402], [6.889, 6.734, 11.444], [9.973, 4.476, 6.08], [5.416, 6.042, 11.348], [4.442, 6.715, 12.447], [5.882, 6.712, 7.624], [0.658, 6.377, 11.825], [7.631, 7.549, 14.259], [7.334, 10.211, 10.382], [1.796, 0.036, 7.927], [5.55, 1.588, 6.507], [4.544, 6.226, 8.382], [1.394, 7.389, 10.748], [3.195, 3.532, 8.474], [9.055, 7.054, 9.73], [5.769, 5.144, 15.35], [8.436, 1.486, 12.24], [4.784, 6.331, 15.047], [1.057, 1.199, 8.822], [6.973, 10.341, 8.833], [4.412, 6.795, 5.497], [4.245, 4.676, 8.0], [9.366, 8.758, 5.645], [4.045, 2.17, 8.582], [2.72, 3.89, 12.865], [7.913, 9.271, 6.226], [8.308, 4.665, 6.402], [7.144, 5.593, 5.598], [2.264, 9.379, 8.973], [9.166, 10.172, 18.058], [2.872, 6.86, 6.218], [5.365, 10.351, 8.475], [4.761, 6.391, 9.94], [7.734, 9.245, 7.874], [3.798, 8.751, 11.029], [6.051, 6.814, 6.012], [9.631, 2.609, 9.968], [7.751, 3.126, 6.376], [7.205, 8.944, 13.668], [0.818, 10.049, 14.269], [6.81, 2.493, 10.6], [1.077, 6.501, 13.352], [1.903, 3.441, 7.462], [9.47, 6.457, 12.057], [0.908, 4.65, 6.939], [0.844, 4.856, 11.309], [4.293, 8.366, 12.539], [0.64, 10.018, 6.956], [0.274, 8.526, 6.465], [4.538, 0.976, 7.625], [0.288, 1.463, 10.22], [1.712, 7.989, 5.827], [8.338, 9.374, 12.557], [9.809, 6.799, 15.918], [2.677, 6.883, 22.27], [10.643, 3.53, 19.853], [10.65, 3.388, 22.064], [7.279, 1.908, 16.133], [2.678, 10.384, 22.273], [5.49, 3.197, 20.054], [0.935, 10.694, 16.195], [1.324, 5.131, 20.442], [7.738, 8.748, 18.603], [1.272, 8.659, 20.386], [4.143, 10.382, 23.671], [6.808, 1.639, 22.569], [7.923, 3.39, 22.272], [5.395, 6.888, 22.087], [6.808, 8.637, 22.569], [6.134, 8.991, 16.778], [5.438, 1.636, 24.044], [4.83, 11.525, 15.978], [8.253, 5.139, 24.088], [8.524, 1.654, 17.938], [6.548, 4.943, 20.24], [4.69, 3.802, 15.297], [7.92, 10.389, 22.274], [8.738, 3.904, 12.501], [4.143, 3.382, 23.671], [9.4, 3.387, 23.652], [10.692, 8.638, 24.018], [8.252, 1.64, 24.086], [10.648, 6.886, 22.064], [4.142, 6.882, 23.669], [5.395, 10.388, 22.088], [9.48, 1.712, 19.691], [0.5, 3.433, 16.412], [2.995, 8.632, 24.087], [1.409, 3.16, 18.287], [2.995, 5.132, 24.087], [5.438, 8.634, 24.044], [1.563, 1.632, 22.552], [6.298, 4.85, 16.884], [10.563, 10.266, 19.81], [1.563, 5.132, 22.549], [9.409, 3.684, 17.844], [2.995, 1.632, 24.092], [7.781, 5.043, 18.638], [9.4, 6.886, 23.651], [10.696, 6.897, 20.036], [6.704, 10.942, 18.086], [10.693, 5.134, 24.02], [6.932, 3.064, 18.477], [10.69, 1.637, 24.019], [5.438, 5.136, 24.045], [6.545, 8.937, 20.159], [5.396, 3.389, 22.088], [6.619, 1.606, 20.471], [1.395, 8.51, 16.306], [5.347, 10.577, 19.984], [1.929, 1.948, 15.737], [2.678, 3.381, 22.273], [2.768, 1.588, 18.956], [1.562, 8.633, 22.549], [9.399, 10.387, 23.652], [5.594, 2.868, 16.899], [7.922, 6.888, 22.272], [1.662, 5.341, 15.844], [9.345, 5.224, 19.902], [8.253, 8.637, 24.086], [6.808, 5.138, 22.57], [10.648, 10.387, 22.064], [0.764, 6.594, 18.126], [1.366, 1.585, 20.43], [7.795, 6.9, 18.062], [8.929, 5.885, 14.218], [7.167, 10.239, 14.73], [9.315, 8.459, 19.843], [4.135, 2.0, 11.52], [4.064, 1.734, 20.497], [2.98, 8.396, 13.52], [1.24, 2.192, 11.332], [5.929, 2.316, 13.381], [5.394, 4.495, 11.695], [9.971, 1.541, 16.369], [3.184, 0.355, 13.499], [6.254, 10.533, 16.259], [4.259, 3.014, 18.344], [5.531, 2.737, 11.785], [2.965, 5.815, 14.123], [7.066, 4.722, 14.443], [0.865, 6.901, 16.482], [9.685, 3.914, 14.997], [3.944, 10.497, 18.644], [8.086, 4.775, 10.286], [8.388, 3.193, 11.03], [1.294, 10.718, 18.201], [8.096, 2.603, 14.223], [3.655, 2.173, 14.152]]}, "run_times": ["melt and quench of 2 cells with the learned potential PET-MAD, 64 runs (168 atoms): 2,407 to 5,410 s each on 4 vCPUs (AMD EPYC, Intel Xeon).", "r²SCAN relaxation, 128 runs (168 atoms): 108 to 1,601 s each on 16 vCPUs (AMD EPYC, Intel Xeon).", "HSE06 single point, 4 runs (168 atoms): 664 to 1,218 s each on 16 vCPUs (AMD EPYC, Intel Xeon)."]}